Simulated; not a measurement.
{"formula": "BiNbO4", "space_group": "P-1", "property": "surface energy and band edges", "of": {"face": "(0 1 0)", "termination": "2 O, with Bi at 0.13 Å beneath it as cut"}, "method": {"name": "r²SCAN on a slab, with HSE06 for the band edges that are marked so", "program": "dft", "known_error": "In our tests on ten faces, ionisation energies were on average 0.4 eV off in HSE06 and 0.8 in r²SCAN, and up to 1.1 and 1.7 too low (MgO), and seven faces' affinities 0.3 and 0.4 eV off on average, and up to 0.9 and 1.2; the surface energy is untested."}, "notes": ["The cut breaks 13.6 Bi–O (2.18 to 2.39 Å) bonds per nm², for the two new faces together.", "The slab is bare and stoichiometric. A learned potential (PET-OMat) chose its cut and starting positions, from which r²SCAN relaxed it, with its middle held. A reconstruction may have been missed.", "The remaining notes are on the crystal's structure and ground state.", "A real form can lie above another if it is made at high pressure or temperature. DFT can also misrank two forms, as r²SCAN puts rutile above anatase, and hcp Co above bcc.", "With spin–orbit coupling a gap in r²SCAN is usually too narrow, so it needn't be nearer the real one than the gap without."], "caution": "Some of these results are doubtful; see the notes after them.", "values": {"surface_energy_J_per_m2": 0.65, "ionisation_energy_eV": 5.9, "electron_affinity_eV": 2.85, "ionisation_energy_hse06_eV": 6.36, "electron_affinity_hse06_eV": 2.51, "gap_at_face_eV": 3.05, "tensile_surface_stress_averaged_over_directions_N_per_m": 1.7, "outer_atoms_move_out_from_slab_middle_A": {"O": -0.07}}, "structure": {"cell": {"a": 5.543, "b": 7.651, "c": 7.973, "alpha": 77.79, "beta": 89.74, "gamma": 92.86}, "sites": [["Bi", "2i", 0.2169, 0.1667, 0.1264], ["Bi", "2i", 0.2651, 0.1219, 0.6282], ["Nb", "2i", 0.255, 0.6747, 0.1779], ["Nb", "2i", 0.2768, 0.6554, 0.6783], ["O", "2i", 0.0386, 0.8442, 0.6472], ["O", "2i", 0.0626, 0.4534, 0.7177], ["O", "2i", 0.0586, 0.894, 0.1765], ["O", "2i", 0.2011, 0.6704, 0.9515], ["O", "2i", 0.3434, 0.6808, 0.4472], ["O", "2i", 0.4209, 0.448, 0.2286], ["O", "2i", 0.4599, 0.1701, 0.8612], ["O", "2i", 0.4943, 0.104, 0.3219]], "relaxed_in": "r²SCAN", "starting_structure": "a measured one from the Crystallography Open Database", "slab": {"atoms": 72, "thickness_A": 22.4, "surface_cell": {"a": 5.54, "b": 7.97, "gamma": 90.3}}}, "ground_state": {"method": "r²SCAN", "program": "dft", "energy_above_hull_meV_per_atom": 8, "magnetic_order": "none"}, "notes_on_the_results": {"notes": ["The surface energy isn't converged with thickness: a thinner slab gives 0.71 J/m².", "The surface stress isn't converged with thickness: a thinner slab gives 1.3 N/m.", "The values leave out spin–orbit coupling, which takes the crystal's gap from 3.05 to 2.94 eV, and can move both band edges.", "The remaining notes are on the crystal's structure and ground state.", "The crystal lies 8 meV per atom above another structure of this formula, a measured one (COD 1532718) in space group Pnna.", "Without spin–orbit coupling, a wide gap in r²SCAN of an oxide of Bi is typically within about 10% of the measured edge of absorption."]}, "run_times": {"this_property": ["The learned potential PET-OMat, first guess at the structure, which DFT may not use (24 atoms): 14 s on 4 vCPUs (Intel Xeon).", "The learned potential PET-OMat, screening and relaxations of candidate slabs, 4 runs: from 2.9 min (at most 128 atoms, 1 face) to 9.9 min (at most 128 atoms, 16 faces) on 16 vCPUs (AMD EPYC), summing to 22 min.", "r²SCAN relaxation in a fixed cell, 10 runs (cell with vacuum): from 20 s (48 atoms, 9 k-points, 9 steps) to 52 s (72 atoms, 9 k-points, 10 steps) on 16 vCPUs (AMD EPYC), summing to 5.7 min.", "r²SCAN single point, 18 runs: from 8 s (24 atoms, 48 k-points) to 30 s (72 atoms, 12 k-points, cell with vacuum) on 16 vCPUs (AMD EPYC), summing to 5.2 min.", "r²SCAN single point with band energies, 5 runs (72 atoms, 12 k-points, cell with vacuum): from 51 s (bands at 22 k-points) to 79 s (bands at 29 k-points) on 16 vCPUs (AMD EPYC), summing to 5.3 min.", "r²SCAN single point with band energies, 2 runs (24 atoms, bands at 1 k-point): 12 s (18 k-points) and 14 s (24 k-points) on 4 vCPUs (AMD EPYC).", "HSE06 single point with band energies (24 atoms, 18 k-points, bands at 1 k-point): 31 s on 16 vCPUs (AMD EPYC).", "HSE06 single point, 5 runs (48 atoms, 6 k-points, cell with vacuum): 14 to 20 min each on 16 vCPUs (AMD EPYC), summing to 83 min.", "Together these used 32 vCPU-hours.", "These runs were for 5 cuts of its faces together."]}}